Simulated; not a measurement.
{"material": "amorphous Ti₃₉Zr₃₂W₂₉", "nominal_atomic_percent": {"Ti": 39.0, "W": 29.0, "Zr": 32.0}, "how_its_cells_were_made": "The learned potential PET-MAD-S 1.6 cooled 6 melts of about 100 atoms (starting temperature 2100 to 2500 K) at 17 to 50 K/ps, with its pressure corrected to DFT's, to 45% of their starting temperature, and then to 300 K in a few ps. VASP, in r²SCAN at one k-point, without spin, then relaxed each glass's atoms and volume at 0 K. So fast a quench leaves more disorder than a real glass has, and the composition may really crystallise or unmix.", "cell": "Number 2 of 6. One cell's values scatter about the glass's.", "atoms_in_the_cell": {"Ti": 39, "W": 29, "Zr": 32}, "structure": {"method": "A learned potential's quench, relaxed in r²SCAN by VASP.", "cubic_cell_side_angstrom": 12.335, "positions_angstrom": {"Ti": [[4.27, 10.81, 7.13], [2.32, 5.54, 4.19], [8.99, 0.41, 7.52], [0.82, 0.8, 5.04], [5.09, 0.41, 10.61], [8.3, 8.77, 1.53], [1.96, 9.46, 9.8], [11.53, 0.89, 12.06], [3.27, 0.88, 6.3], [1.75, 3.4, 2.96], [5.85, 8.76, 7.0], [9.14, 5.01, 6.46], [3.66, 7.43, 8.28], [10.67, 4.08, 1.31], [2.51, 12.06, 11.82], [12.13, 9.07, 7.89], [1.28, 1.9, 10.39], [9.72, 10.09, 6.31], [1.14, 6.75, 9.72], [5.41, 0.22, 4.63], [6.21, 7.38, 9.67], [11.73, 3.95, 10.94], [2.95, 8.75, 2.87], [11.84, 4.84, 4.4], [0.57, 5.59, 1.85], [3.78, 2.62, 8.25], [2.67, 11.14, 4.49], [10.11, 10.68, 9.2], [3.84, 2.77, 10.93], [0.32, 11.6, 9.72], [11.06, 8.52, 1.06], [3.69, 5.11, 6.82], [3.76, 6.7, 1.51], [1.37, 7.81, 0.17], [3.22, 1.41, 3.54], [11.16, 11.42, 2.15], [8.69, 3.34, 11.58], [1.99, 4.31, 9.06], [1.36, 10.16, 2.05]], "W": [[1.24, 0.34, 1.98], [10.99, 1.37, 9.3], [1.57, 11.16, 7.13], [5.57, 8.93, 2.26], [6.33, 2.84, 10.03], [7.86, 2.37, 5.76], [6.64, 6.48, 2.14], [9.9, 9.46, 3.56], [1.73, 3.31, 5.92], [1.0, 1.52, 7.8], [0.31, 10.46, 12.14], [6.02, 7.89, 12.27], [5.01, 9.91, 4.59], [6.14, 6.37, 7.11], [11.43, 11.97, 7.12], [1.03, 2.56, 0.63], [7.8, 4.08, 1.78], [9.4, 3.49, 3.91], [3.55, 9.36, 0.18], [11.92, 3.78, 8.31], [4.6, 5.1, 9.42], [3.68, 7.18, 10.98], [3.47, 1.92, 0.92], [11.67, 8.63, 10.55], [6.37, 3.9, 7.44], [2.98, 0.03, 9.08], [7.59, 5.3, 9.41], [11.49, 6.38, 12.01], [6.88, 2.04, 3.35]], "Zr": [[7.29, 10.53, 9.0], [8.68, 6.07, 12.2], [9.15, 1.41, 1.53], [10.94, 2.51, 6.19], [4.25, 11.52, 1.96], [8.25, 0.73, 10.53], [2.35, 4.87, 12.1], [7.56, 8.2, 4.58], [7.51, 11.25, 2.82], [6.28, 1.69, 0.58], [5.79, 4.92, 12.04], [8.57, 7.97, 7.88], [9.64, 6.36, 2.91], [4.7, 4.16, 2.42], [12.21, 10.3, 4.85], [10.55, 6.13, 9.12], [8.75, 8.54, 10.91], [11.67, 2.07, 3.12], [4.63, 7.08, 4.58], [6.09, 1.0, 7.8], [0.8, 5.97, 6.78], [10.58, 7.44, 5.74], [0.29, 7.63, 3.67], [6.54, 10.67, 12.26], [6.99, 5.05, 4.53], [9.7, 10.94, 12.19], [9.69, 0.29, 4.59], [4.78, 3.07, 5.22], [4.64, 9.91, 9.95], [2.34, 8.61, 6.08], [7.24, 11.15, 6.01], [8.99, 3.14, 8.62]]}}, "density": {"method": "The volume that VASP's r²SCAN gave after the learned potential's quench.", "known_error": "Against 31 measured amorphous metals it was 3% high on average, and its root-mean-square error in a change was 9%.", "g_per_cm3": 8.95}, "resistivity": {"method": "Calculated by the Kubo–Greenwood formula, in r²SCAN without spin, by our plane-wave PAW DFT code, at 500 eV on a shifted 3×3×3 mesh. The formula's delta function is broadened to a half-width of 0.1 eV at 1/e of its height. The conductivity is averaged over the axes. The structure is VASP's relaxed one, with no thermal motion, so the temperature enters only by the Fermi function. Spin–orbit coupling, localisation beyond the cell, and a real sample's impurities, voids and surfaces are left out.", "known_error": "It narrowly missed our bar on 93 measured amorphous metals with under 40% of Mn, Fe and Co. It was about 10% low on average, and the root-mean-square error of the logarithm was 26% (32% among films), against 53% for one constant. By a split made afterwards, the 71 that are based on transition metals give 21% against 28%, with 83% of clearly different pairs in the right order, where our bar is 85%. All ten that measure over 300 µΩ cm came out at 0.4 to 0.7 of that. Only one of the 93 held nitrogen, and none was a boride or phosphide of an early transition metal.", "cautions": ["Some of these results are doubtful; see the notes after them."], "at_300_k_microohm_cm": 153.0, "at_other_broadenings_microohm_cm": {"0.05 eV": 166.0, "0.2 eV": 146.0, "0.4 eV": 141.0}, "notes_on_the_results": {"cautions": ["In this cell, the program found no broadening at which the conductivity is level at 300 K.", "Among the checked alloys that were calculated at 100 to 200 µΩ cm, one constant did as well as this method (22%), so a small difference from another such alloy may not be real."]}}, "density_of_states": {"method": "Our sums over the same levels, in r²SCAN without spin, by our plane-wave PAW DFT code, each broadened by exp(−x²/s²) with s = 0.15 eV, and counting both spins.", "known_error": "It wasn't checked against measurements. A measured Sommerfeld coefficient is larger than the bare one, by the electrons' coupling to vibrations and spins.", "at_the_fermi_level_per_ev_and_atom": 1.1}, "run_times": ["r²SCAN ground state and Kubo–Greenwood sums in our DFT code (100 atoms): 365 s on 16 vCPUs (AMD EPYC)."]}